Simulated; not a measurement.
{"material": "Fm-3m ZrB₁₂(100) on Pnnm CuSe₂(010)", "family": "joints between two conductors", "design": {"substrate": "CuSe2", "film": "ZrB12", "fit": 1}, "method": "One abrupt interface between two stoichiometric slabs in vacuum, at 0 K, with the film strained to the substrate. Indices are on the axes of each space group's standard setting. Each crystal was relaxed beforehand in r²SCAN+rVV10 in VASP. The learned potential PET-MAD ranked its faces and endings, and with D3 chose the arrangement, and but for magnetic metals and some other magnets set the film's thinning and inner displacements and each slab's far face, which DFT holds as they are. r²SCAN+rVV10 in our DFT code (PAW, 480 eV, dipole correction) relaxed up to 6 Å on each side of the interface, and the same atoms of each slab alone, for up to three pairs of endings. The values are those of the pair with the highest work of separation less the cost of its two cuts, which is the potential's less what the bare slabs gain in DFT.", "check_against_measurements": {"summary": "The works were compared with published values for 30 pairs. The 6 pairs of solid elements, whose values rest on estimated surface energies, were 0.27 J/m² off (root mean square), but the 24 of a metal on a carbide, nitride or boride, mostly measured as liquid drops and then raised by 28% (the median by which the solid metals' calculated surface energies exceed their liquids' measured surface tensions), were 1.3 J/m² too high on average, and their differences hardly beat predicting none (1.15 against 1.26 J/m²). The work functions of 41 faces, nearly all of elements, were 0.31 eV off, and 0.11 eV too low on average. Works between other compounds, and the distance, are unchecked. About a fifth of the library was added after this comparison: most of its magnets, ordered alloys and semimetals, every crystal of over 24 atoms, and those with Pr, Nd or a noble gas.", "properties": {"work of separation": {"bar": "missed, with an error in a change of 1.18 J/m², against a bar of 0.45 and 1.44 for predicting no change", "least_change_taken_as_resolved": "1.45 J/m²"}, "contact potential": {"bar": "missed, with an error in a change of 0.41 eV, against a bar of 0.30 and 0.82 for predicting no change", "least_change_taken_as_resolved": "0.45 eV"}}}, "warnings": ["Nothing tests how far the two crystals would react in time, or whether this interface could be grown. Other faces, endings or oxygen contents can give very different values."], "caution": "Some of these results are doubtful; see the notes after them.", "substrate": {"formula": "CuSe2", "space_group": "Pnnm", "lattice_lengths_A": [5.006, 6.195, 3.737], "face": "(010)", "cells_in_the_ending": 1, "outer_planes_before_relaxing": "Se, Cu at 0.7 Å, Se at 1.4 Å", "on_the_relaxed_bare_face": "each element's outermost atom lies at a depth of 0.0 Å for Se and 0.9 Å for Cu", "bare_work_function_eV": 5.24}, "film": {"formula": "ZrB12", "space_group": "Fm-3m", "lattice_lengths_A": [7.388, 7.388, 7.388], "face": "(100)", "cells_in_the_ending": 1, "outer_planes_before_relaxing": "ZrB₄, B₄ at 1.3 Å, B₄ at 2.4 Å", "on_the_relaxed_bare_face": "each element's outermost atom lies at a depth of 0.0 Å for B and 0.3 Å for Zr", "note": "The lattice lengths are the unstrained crystal's, and the bare levels the strained film's.", "bare_work_function_eV": 3.93}, "fit": "4 cells of ZrB₁₂(100) on 6 of CuSe₂(010), with [001] along [001], in 112.2 Å² and 228 atoms; the film is strained by +1.6% and +1.2% in the plane and −0.5% along its normal", "values": {"work_of_separation_J_per_m2": 1.54, "shortest_distance_across_A": 2.04, "contact_potential_eV": -1.31}, "standard_errors": {}, "definitions": {"work_of_separation_J_per_m2": "The energy to part the interface into two relaxed slabs, with the film still strained.", "shortest_distance_across_A": "The shortest distance between an atom of the substrate and one of the film.", "contact_potential_eV": "The film's work function less the substrate's, on the bare faces that join."}, "search": ["the learned potential PET-MAD, with D3's dispersion, relaxed 32 placings of 2 pairs of endings, and has a work of separation of 1.67 J/m² for this one", "CuSe₂ ends, before relaxing and in one cell of its face, in Se, Cu at 0.7 Å, Se at 1.4 Å", "ZrB₁₂ ends, before relaxing and in one cell of its face, in ZrB₄, B₄ at 1.3 Å, B₄ at 2.4 Å"], "other_endings": ["in the same DFT with ZrB₁₂ ending in B₄, B₄ at 1.2 Å, ZrB₄ at 2.4 Å, which ranks 0.59 J/m² behind: contact potential −0.29 eV and work of separation 1.09 J/m², with a bare work function of 4.95 eV for ZrB₁₂ and B–Se nearest across (its joined cell's furthest atom, of Cu, moved 1.74 Å; less sure, for a rearranged joined cell and the start of a reaction or of mixing)"], "bonding": "shortest distance across 2.04 Å (B–Se, the film's atom first); contacts within 1.17 times their covalent radii and 0.7 Å of both atoms' shortest: B–Se 8.9 per nm² at 2.04–2.30 Å, B–Cu 1.8 per nm² at 2.09–2.21 Å, Zr–Se 2.7 per nm² at 2.62–2.80 Å", "structure": {"cell_A": [[7.474, 0.0, 0.0], [0.0, 15.018, 0.0], [0.0, 0.0, 36.0]], "symbols": "Se Cu Se Se Cu Se Se Cu Se Se Cu Se Se Cu Se Se Cu Se Se Cu Se Se Cu Se Se Cu Se Se Cu Se Se Cu Se Se Cu Se Se Cu Se Se Cu Se Se Cu Se Se Cu Se Se Cu Se Se Cu Se Se Cu Se Se Cu Se Se Cu Se Se Cu Se Se Cu Se Se Cu Se B B B B B B B B Zr B B B B B B B B B B B B Zr B B B B B B B B B B B B Zr B B B B B B B B B B B B Zr B B B B B B B B B B B B Zr B B B B B B B B B B B B Zr B B B B B B B B B B B B Zr B B B B B B B B B B B B Zr B B B B B B B B B B B B Zr B B B B B B B B B B B B Zr B B B B B B B B B B B B Zr B B B B B B B B B B B B Zr B B B B", "substrate_atoms": 72, "positions_from_the_learned_potential_A": [[7.47, 3.91, 6.52], [1.86, 2.55, 7.43], [7.47, 0.89, 7.79], [1.86, 3.47, 9.71], [7.47, 0.02, 10.34], [1.86, 1.56, 11.07], [7.38, 4.12, 12.77], [1.85, 2.55, 13.52], [0.05, 0.98, 14.17], [1.73, 2.87, 16.03], [0.38, 14.43, 15.95], [0.96, 0.45, 18.22], [7.47, 8.92, 6.52], [1.86, 7.56, 7.43], [7.47, 5.89, 7.79], [1.86, 8.47, 9.71], [7.47, 5.03, 10.34], [1.86, 6.57, 11.07], [7.44, 9.06, 12.88], [1.79, 7.42, 13.38], [7.35, 5.99, 14.23], [0.91, 8.17, 16.62], [7.44, 4.43, 16.12], [1.37, 5.89, 17.4], [7.47, 13.93, 6.52], [1.86, 12.56, 7.43], [7.47, 10.9, 7.79], [1.86, 13.48, 9.71], [7.47, 10.03, 10.34], [1.86, 11.57, 11.07], [0.2, 14.18, 12.66], [1.98, 12.5, 13.5], [7.46, 10.95, 14.24], [2.38, 13.29, 15.81], [7.09, 9.37, 18.23], [1.11, 11.27, 18.13], [3.73, 3.91, 6.52], [5.6, 2.55, 7.43], [3.73, 0.89, 7.79], [5.6, 3.47, 9.71], [3.73, 0.02, 10.34], [5.6, 1.56, 11.07], [3.65, 4.13, 12.81], [5.57, 2.56, 13.49], [3.81, 0.94, 14.02], [5.3, 3.47, 16.02], [4.16, 14.81, 16.02], [5.11, 1.52, 17.42], [3.73, 8.92, 6.52], [5.6, 7.56, 7.43], [3.73, 5.89, 7.79], [5.6, 8.47, 9.71], [3.73, 5.03, 10.34], [5.6, 6.57, 11.07], [3.69, 8.99, 12.9], [5.55, 7.43, 13.36], [3.64, 6.02, 14.26], [4.79, 8.96, 17.47], [3.22, 4.71, 16.22], [4.78, 6.37, 18.22], [3.73, 13.93, 6.52], [5.6, 12.56, 7.43], [3.73, 10.9, 7.79], [5.6, 13.48, 9.71], [3.73, 10.03, 10.34], [5.6, 11.57, 11.07], [3.88, 14.04, 12.66], [5.85, 12.6, 13.31], [3.55, 10.75, 14.43], [5.94, 13.17, 15.63], [2.85, 9.41, 16.24], [4.72, 13.16, 18.43], [5.59, 9.45, 29.42], [3.91, 9.45, 29.41], [1.01, 7.11, 29.47], [1.01, 11.79, 29.48], [7.02, 9.45, 28.45], [2.48, 9.45, 28.44], [1.02, 8.51, 28.66], [1.02, 10.39, 28.66], [4.75, 9.45, 27.0], [7.24, 8.16, 27.25], [2.26, 10.74, 27.25], [7.25, 10.74, 27.25], [2.26, 8.16, 27.25], [2.26, 9.45, 25.98], [7.24, 9.45, 25.98], [1.02, 10.73, 25.99], [1.02, 8.17, 25.99], [3.49, 9.45, 24.78], [6.01, 9.45, 24.78], [1.01, 11.93, 24.78], [1.02, 6.97, 24.79], [1.01, 9.53, 23.5], [7.22, 11.92, 23.55], [6.04, 10.71, 23.54], [7.22, 6.98, 23.52], [6.04, 8.19, 23.52], [6.05, 9.47, 22.26], [3.45, 9.47, 22.24], [1.02, 7.0, 22.26], [1.01, 11.92, 22.31], [7.21, 9.5, 20.94], [2.33, 9.53, 20.88], [1.0, 8.16, 20.95], [1.01, 10.8, 21.02], [4.77, 9.48, 20.11], [7.16, 8.1, 19.85], [2.34, 10.94, 19.76], [7.15, 10.91, 19.75], [2.44, 8.05, 20.03], [5.59, 1.94, 29.42], [3.91, 1.94, 29.41], [1.01, 14.62, 29.47], [1.01, 4.28, 29.48], [7.02, 1.94, 28.45], [2.48, 1.94, 28.44], [1.02, 1.0, 28.66], [1.02, 2.88, 28.66], [4.75, 1.94, 27.0], [7.24, 0.65, 27.25], [2.26, 3.23, 27.25], [7.25, 3.23, 27.25], [2.26, 0.65, 27.25], [2.26, 1.94, 25.98], [7.24, 1.94, 25.98], [1.02, 3.22, 25.99], [1.02, 0.66, 25.99], [3.49, 1.94, 24.78], [6.01, 1.94, 24.78], [1.01, 4.42, 24.78], [1.02, 14.47, 24.79], [1.02, 1.87, 23.6], [7.26, 4.4, 23.51], [6.07, 3.18, 23.53], [7.22, 14.51, 23.56], [6.04, 0.7, 23.54], [6.06, 1.94, 22.24], [3.44, 1.94, 22.23], [1.01, 14.52, 22.33], [1.02, 4.41, 22.2], [7.17, 1.89, 20.88], [2.33, 1.89, 20.86], [1.01, 0.62, 21.02], [1.02, 3.34, 20.79], [4.76, 1.97, 20.12], [7.14, 0.5, 19.77], [2.54, 3.38, 19.99], [6.95, 3.39, 20.01], [2.35, 0.49, 19.74], [1.85, 13.2, 29.42], [0.18, 13.2, 29.41], [4.75, 10.87, 29.47], [4.75, 0.52, 29.48], [3.28, 13.21, 28.45], [6.22, 13.21, 28.44], [4.75, 12.27, 28.66], [4.75, 14.15, 28.66], [1.02, 13.2, 27.0], [3.51, 11.92, 27.25], [6.0, 14.5, 27.25], [3.51, 14.49, 27.25], [6.0, 11.91, 27.25], [6.0, 13.2, 25.98], [3.51, 13.2, 25.98], [4.75, 14.49, 25.99], [4.75, 11.92, 25.99], [7.23, 13.2, 24.78], [2.28, 13.2, 24.78], [4.75, 0.67, 24.78], [4.75, 10.72, 24.79], [4.76, 13.18, 23.54], [3.46, 0.7, 23.53], [2.28, 14.5, 23.56], [3.46, 10.71, 23.54], [2.28, 11.92, 23.55], [2.25, 13.22, 22.34], [7.25, 13.22, 22.35], [4.75, 10.7, 22.33], [4.75, 0.72, 22.3], [3.5, 13.21, 21.23], [5.99, 13.21, 21.23], [4.75, 11.94, 21.2], [4.75, 14.48, 21.19], [1.0, 13.26, 20.18], [3.58, 12.09, 19.93], [5.91, 14.33, 19.92], [3.58, 14.33, 19.91], [5.92, 12.1, 19.93], [1.85, 5.69, 29.42], [0.18, 5.69, 29.41], [4.75, 3.36, 29.47], [4.75, 8.03, 29.48], [3.28, 5.7, 28.45], [6.22, 5.7, 28.44], [4.75, 4.76, 28.66], [4.75, 6.64, 28.66], [1.02, 5.69, 27.0], [3.51, 4.41, 27.25], [6.0, 6.99, 27.25], [3.51, 6.98, 27.25], [6.0, 4.4, 27.25], [6.0, 5.69, 25.98], [3.51, 5.69, 25.98], [4.75, 6.98, 25.99], [4.75, 4.41, 25.99], [7.23, 5.69, 24.78], [2.28, 5.7, 24.78], [4.75, 8.18, 24.78], [4.75, 3.21, 24.79], [4.76, 5.77, 23.41], [3.47, 8.2, 23.51], [2.28, 6.98, 23.52], [3.44, 3.18, 23.53], [2.25, 4.4, 23.51], [2.27, 5.7, 22.26], [7.25, 5.7, 22.27], [4.75, 3.18, 22.35], [4.76, 8.21, 22.27], [3.48, 5.67, 21.07], [6.04, 5.66, 21.07], [4.76, 4.44, 21.23], [4.76, 7.0, 21.08], [1.04, 5.77, 20.1], [3.84, 4.41, 19.81], [6.03, 6.86, 19.83], [3.54, 6.84, 19.79], [5.66, 4.42, 19.79]], "relaxed_positions_A": [[7.47, 3.91, 6.52], [1.86, 2.55, 7.43], [7.47, 0.89, 7.79], [1.86, 3.47, 9.71], [7.47, 0.02, 10.34], [1.86, 1.56, 11.07], [7.38, 4.11, 12.81], [1.83, 2.59, 13.64], [0.06, 1.01, 14.19], [1.73, 2.85, 16.18], [0.37, 14.39, 15.9], [0.97, 0.38, 18.25], [7.47, 8.92, 6.52], [1.86, 7.56, 7.43], [7.47, 5.89, 7.79], [1.86, 8.47, 9.71], [7.47, 5.03, 10.34], [1.86, 6.57, 11.07], [7.45, 9.05, 12.91], [1.8, 7.45, 13.4], [7.36, 6.0, 14.23], [0.87, 8.19, 16.6], [7.43, 4.39, 16.14], [1.36, 5.88, 17.39], [7.47, 13.93, 6.52], [1.86, 12.56, 7.43], [7.47, 10.9, 7.79], [1.86, 13.48, 9.71], [7.47, 10.03, 10.34], [1.86, 11.57, 11.07], [0.18, 14.19, 12.69], [1.94, 12.52, 13.46], [7.45, 10.97, 14.25], [2.38, 13.24, 15.81], [7.04, 9.36, 18.21], [1.11, 11.23, 18.16], [3.73, 3.91, 6.52], [5.6, 2.55, 7.43], [3.73, 0.89, 7.79], [5.6, 3.47, 9.71], [3.73, 0.02, 10.34], [5.6, 1.56, 11.07], [3.6, 4.13, 12.88], [5.54, 2.57, 13.46], [3.8, 0.93, 14.04], [5.27, 3.46, 16.02], [4.17, 14.77, 16.05], [5.12, 1.52, 17.38], [3.73, 8.92, 6.52], [5.6, 7.56, 7.43], [3.73, 5.89, 7.79], [5.6, 8.47, 9.71], [3.73, 5.03, 10.34], [5.6, 6.57, 11.07], [3.69, 8.99, 12.89], [5.56, 7.46, 13.35], [3.65, 6.06, 14.29], [4.75, 9.24, 17.49], [3.21, 4.73, 16.27], [4.76, 6.14, 18.3], [3.73, 13.93, 6.52], [5.6, 12.56, 7.43], [3.73, 10.9, 7.79], [5.6, 13.48, 9.71], [3.73, 10.03, 10.34], [5.6, 11.57, 11.07], [3.9, 14.02, 12.68], [5.79, 12.55, 13.32], [3.52, 10.79, 14.39], [5.94, 13.09, 15.67], [2.79, 9.43, 16.18], [4.68, 13.16, 18.42], [5.59, 9.46, 29.45], [3.92, 9.45, 29.44], [1.02, 7.12, 29.5], [1.02, 11.8, 29.52], [7.03, 9.46, 28.48], [2.49, 9.46, 28.47], [1.02, 8.52, 28.7], [1.02, 10.4, 28.7], [4.76, 9.46, 27.03], [7.25, 8.17, 27.28], [2.27, 10.75, 27.28], [7.25, 10.75, 27.28], [2.27, 8.17, 27.28], [2.27, 9.46, 26.02], [7.25, 9.46, 26.01], [1.02, 10.74, 26.02], [1.02, 8.18, 26.02], [3.49, 9.46, 24.82], [6.02, 9.46, 24.82], [1.02, 11.94, 24.82], [1.02, 6.97, 24.82], [1.0, 9.45, 23.63], [7.22, 11.92, 23.59], [6.06, 10.71, 23.58], [7.24, 7.0, 23.56], [6.05, 8.21, 23.55], [6.08, 9.48, 22.29], [3.44, 9.48, 22.29], [1.02, 7.01, 22.3], [1.01, 11.93, 22.35], [7.23, 9.5, 20.96], [2.32, 9.52, 20.92], [1.01, 8.15, 20.97], [1.01, 10.81, 21.06], [4.75, 9.51, 20.1], [7.17, 8.08, 19.86], [2.33, 10.93, 19.8], [7.17, 10.92, 19.77], [2.43, 8.07, 20.02], [5.59, 1.95, 29.45], [3.92, 1.95, 29.44], [1.02, 14.63, 29.5], [1.02, 4.29, 29.52], [7.03, 1.95, 28.48], [2.49, 1.95, 28.47], [1.02, 1.01, 28.7], [1.02, 2.89, 28.7], [4.76, 1.95, 27.03], [7.25, 0.66, 27.28], [2.27, 3.24, 27.28], [7.25, 3.24, 27.28], [2.27, 0.66, 27.28], [2.27, 1.95, 26.02], [7.25, 1.95, 26.01], [1.02, 3.23, 26.02], [1.02, 0.67, 26.02], [3.49, 1.95, 24.82], [6.02, 1.95, 24.82], [1.02, 4.43, 24.82], [1.02, 14.48, 24.82], [1.02, 1.9, 23.65], [7.27, 4.4, 23.54], [6.08, 3.19, 23.56], [7.22, 14.51, 23.6], [6.05, 0.7, 23.57], [6.08, 1.94, 22.29], [3.44, 1.94, 22.29], [1.02, 14.52, 22.36], [1.03, 4.42, 22.24], [7.18, 1.91, 20.92], [2.33, 1.91, 20.91], [1.02, 0.62, 21.07], [1.03, 3.34, 20.83], [4.77, 1.92, 20.13], [7.14, 0.5, 19.81], [2.53, 3.38, 20.01], [7.0, 3.39, 20.04], [2.36, 0.49, 19.79], [1.86, 13.21, 29.45], [0.18, 13.21, 29.44], [4.76, 10.88, 29.5], [4.76, 0.53, 29.52], [3.29, 13.21, 28.48], [6.23, 13.21, 28.47], [4.76, 12.28, 28.7], [4.76, 14.15, 28.7], [1.02, 13.21, 27.03], [3.51, 11.92, 27.28], [6.0, 14.51, 27.28], [3.52, 14.5, 27.28], [6.0, 11.92, 27.28], [6.01, 13.21, 26.02], [3.51, 13.21, 26.01], [4.76, 14.5, 26.02], [4.76, 11.93, 26.02], [7.23, 13.21, 24.82], [2.28, 13.21, 24.82], [4.76, 0.68, 24.82], [4.76, 10.73, 24.82], [4.76, 13.24, 23.65], [3.47, 0.7, 23.57], [2.29, 14.51, 23.6], [3.46, 10.71, 23.57], [2.29, 11.92, 23.59], [2.27, 13.22, 22.39], [7.24, 13.22, 22.39], [4.76, 10.7, 22.36], [4.76, 0.73, 22.35], [3.49, 13.22, 21.25], [6.01, 13.22, 21.25], [4.76, 11.91, 21.21], [4.75, 14.5, 21.23], [1.0, 13.25, 20.18], [3.58, 12.07, 19.97], [5.87, 14.37, 19.96], [3.63, 14.37, 19.94], [5.93, 12.08, 19.97], [1.86, 5.7, 29.45], [0.18, 5.7, 29.44], [4.76, 3.37, 29.5], [4.76, 8.04, 29.52], [3.29, 5.71, 28.48], [6.23, 5.71, 28.47], [4.76, 4.77, 28.7], [4.76, 6.65, 28.7], [1.02, 5.7, 27.03], [3.51, 4.42, 27.28], [6.0, 7.0, 27.28], [3.52, 6.99, 27.28], [6.0, 4.41, 27.28], [6.01, 5.7, 26.02], [3.51, 5.7, 26.01], [4.76, 6.99, 26.02], [4.76, 4.42, 26.02], [7.23, 5.7, 24.82], [2.28, 5.7, 24.82], [4.76, 8.19, 24.82], [4.76, 3.22, 24.82], [4.76, 5.73, 23.61], [3.46, 8.21, 23.55], [2.28, 7.0, 23.55], [3.44, 3.19, 23.56], [2.26, 4.4, 23.54], [2.28, 5.71, 22.32], [7.24, 5.71, 22.33], [4.76, 3.18, 22.38], [4.76, 8.24, 22.32], [3.49, 5.7, 21.14], [6.05, 5.69, 21.16], [4.76, 4.47, 21.29], [4.78, 7.04, 21.13], [1.03, 5.74, 20.13], [3.82, 4.45, 19.89], [6.0, 6.85, 19.89], [3.58, 6.87, 19.85], [5.71, 4.46, 19.89]], "largest_force_eV_per_A": 0.04}, "notes_on_the_results": {"warnings": ["The joined cell has rearranged, moving an atom of Se in CuSe₂ by 2.2 Å, and another search could end elsewhere.", "The crystals have begun to react or mix, and the values include that. These atoms have lost at least half of their shortest bonds to their own crystal, and are bonded to the other: 3 Se of CuSe₂ (from Cu to B) and 1 Se of CuSe₂ (from Cu to Zr).", "In the joined cell, through much of the slab of CuSe₂, some distances between neighbours have changed by about 0.6 Å beyond any strain, so it may no longer have the structure that is named."]}, "run_times": ["structure search with the learned potential PET-MAD and D3 (228 atoms): 941 s on 16 vCPUs (AMD EPYC).", "r²SCAN+rVV10 relaxation of a slab in our DFT code, 5 runs (72 to 228 atoms): 110 to 1,770 s each on 16 vCPUs (AMD EPYC, Intel Xeon).", "r²SCAN+rVV10 single point of a slab in our DFT code, 5 runs (72 to 228 atoms): 52 to 250 s each on 16 vCPUs (AMD EPYC)."]}